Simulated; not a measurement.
{"formula": "PbTe", "space_group": "Fm-3m", "property": "the electronic and static permittivities, Born charges and optical vibrations at Γ", "method": {"name": "the dielectric response, starting from the crystal as relaxed in PBE", "program": "our DFT code", "run_in": "PBE", "as_run": ["Our DFT code calculated the response to a field and the vibrations at Γ by perturbation theory in PBE, for the relaxed crystal."], "by_quantity": ["birefringence: PBE, of the electrons alone, at long wavelengths; in size", "refractive index: PBE, of the electrons alone, at long wavelengths"], "in_general": "Perturbation theory gives the electronic permittivity and, except in most magnets, the Born charges. Where it can't take the ground state's functional, another stands in. Harmonic vibrations give the ions' part. Against measurements, r²SCAN's electronic permittivity was typically 5% off (HSE06's 2%), at worst 31% high or 66% low, and the top frequency 3%. Across 120 crystals, r²SCAN's static permittivity was typically 4% off below 20, and 21% above. Our DFT code gives the electrons' response and force constants. A repeat uses VASP. Our own scripts take slopes where runs give only forces or Berry phases, impose symmetry and sum rules, find the modes, and apply Gonze and Lee's formulas."}, "notes": ["Our DFT code calculated the response to a field and the vibrations at Γ by perturbation theory in PBE, for the relaxed crystal."], "caution": "Some of these results are doubtful; see the notes after them.", "structure": {"cell": {"a": 6.569}, "sites": [["Pb", "4a", 0, 0, 0], ["Te", "4b", 0.5, 0.5, 0.5]], "relaxed_in": "PBE", "starting_structure": "a measured one from the Crystallography Open Database"}, "values": {"electronic_permittivity": 26.52, "static_permittivity": 520.9, "refractive_index": 5.15, "birefringence": 0, "lowest_optical_vibration_at_Γ_in_cm⁻¹": 24, "highest_vibration_at_Γ_without_the_longitudinal_shift_in_cm⁻¹": 24, "highest_vibration_at_Γ_with_the_longitudinal_shift_in_cm⁻¹": 107}, "notes_on_the_results": {"notes": ["Electronic permittivity ε∞, with the ions held: 26.52. Well below the gap and above the vibrations, the mean gives a refractive index of 5.150. In PBE, whose gaps are usually too narrow, the least direct gap is only 0.83 eV, and spin–orbit coupling is left out, so the index and the figures that follow from it may be far off.", "Born charges in e, as means over directions: Pb +5.75, Te −5.75.", "Static permittivity, with the ions free and the cell held: 521. The ions' part comes from the vibration at 24 cm⁻¹, whose kinetic energy is 62% Te and 38% Pb.", "Optical vibrations at Γ, without the longitudinal shift, in cm⁻¹: 24* (×3). Those marked * are infrared-active. With the field that a long polar wave brings, the highest frequency in any direction is 107 cm⁻¹."], "on_the_method": {"caveats": ["In PBE, whose gaps are usually too narrow, the least direct gap is only 0.83 eV, and spin–orbit coupling is left out, so the index and the figures that follow from it may be far off."]}}, "run_times": {"this_calculation": ["Our DFT code, PBE DFPT Γ-point phonons, permittivity and Born charges with their ground state (2 atoms, 7×7×7 k-mesh, 12×12×12 non-uniform k-mesh for the field's response in a reduced basis): 26 s on 4 vCPUs (Intel Xeon).", "Our DFT code, PBE DFPT Γ-point phonons with their ground state (2 atoms, 11×11×11 k-mesh): 11 s on 4 vCPUs (Intel Xeon).", "Together these used 2.5 vCPU-minutes."]}}